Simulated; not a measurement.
{"formula": "AcNp2F11", "space_group": "Ibam", "property": "relaxed structure and formation energy", "method": {"name": "r²SCAN+U (U = 1 eV on Np)", "program": "dft", "known_error": "On 18 oxides and halides of Np and Pu in our tests, each left out of the fit of its elements' energies, it missed measured formation enthalpies by 0.04 eV per atom on average, but, partly against estimated enthalpies, it put some halides 0.05 to 0.27 too low."}, "notes": ["A learned potential took the relaxation's first steps, and DFT finished it. No distortion of lower symmetry was looked for, except any that an order of spins or orbitals brings, so the crystal may be unstable against one.", "The values with spin–orbit coupling rest on a further run, with no atom moved and the spins started along c. All the others leave it out.", "The hull is built from a list of measured and predicted phases of these elements, in the same method. Most of those were relaxed by a learned potential and then loosely by DFT, which in a few left the potential's cell as it was.", "The energies of the metals with a U, and of O₂, F₂ and Cl₂, each have a shift that is fitted to measured formation enthalpies.", "In our tests on halides, partly against estimated enthalpies, the method favoured trivalent Np too much, by up to 0.25 eV per atom, which bears on the energy above the hull.", "A label such as F1 counts that element's sites, in the structure's order.", "The formation energy is relative to fcc Ac, Np's fitted energy and F₂'s fitted energy.", "Our list of phases has no other structure of this formula, so none was compared.", "The moments on neptunium are the spins alone, without the orbital moment, which opposes the spin and is usually as large or larger. The real moments on neptunium, and their order, may be quite different, or they may vanish.", "Actinium and neptunium have no stable isotopes, so this crystal is radioactive.", "The formation energy isn't corrected for spin–orbit coupling.", "In our tests on NpO₂ and PuO₂, the gap in r²SCAN+U was 0.9 to 1.4 eV too narrow (against the measured gaps in McCleskey et al., J. Appl. Phys. 113, 013515, 2013).", "With spin–orbit coupling a gap in r²SCAN+U is usually too narrow, so it needn't be nearer the real one than the gap without.", "r²SCAN+U can choose the wrong magnetic order, or give one to a crystal that really has none."], "caution": "Some of these results are doubtful; see the notes after them.", "values": {"formation_energy_eV_per_atom": -4.1, "energy_above_hull_meV_per_atom": 41, "band_gap_eV": 2.7, "gap_is_direct": true, "least_direct_gap_eV": 2.7, "density_g_per_cm3": 5.69, "volume_Å3_per_atom": 18.95, "magnetic_order": "antiferromagnetic", "kind_of_order_is_decided_in_this_method": false, "net_moment_μB_per_formula_unit": 0.0, "band_gap_with_spin_orbit_eV": 2.52, "dimensions_of_bonding": 3, "is_polar": false, "nearest_neighbours_Å": {"Np–F": 2.19, "Ac–F": 2.51}, "neighbours": {"Ac": "8 F (4 at 2.51 and 4 at 2.52 Å) [AcF₈ square antiprism]", "Np": "7 F at 2.19 to 2.37 Å", "F1": "2 Np at 2.27 Å (180° apart)", "F2": "2 Np at 2.19 and 2.37 Å (160° apart)", "F3": "1 Np at 2.20 Å and 1 Ac at 2.51 Å", "F4": "1 Np at 2.19 Å and 1 Ac at 2.52 Å"}, "lowest_mixture_of_other_formulas": [{"formula": "NpF4", "space_group": "C2/c", "share_of_atoms": 0.714, "formation_energy_eV_per_atom": -3.96, "structure_is_from": "OQMD"}, {"formula": "AcF3", "space_group": "P6_3cm", "share_of_atoms": 0.286, "formation_energy_eV_per_atom": -4.593, "structure_is_by_analogy": true}], "energy_above_that_mixture_meV_per_atom": 41}, "structure": {"cell": {"a": 8.465, "b": 10.636, "c": 11.789}, "sites": [["Ac", "4a", 0, 0, 0.25], ["Np", "8j", 0.1454, 0.3202, 0], ["F", "4d", 0.5, 0, 0], ["F", "8j", 0.13, 0.7187, 0], ["F", "16k", 0.0922, 0.1866, 0.137], ["F", "16k", 0.2285, 0.0707, 0.3709]], "relaxed_in": "r²SCAN+U (U = 1 eV on Np)", "before_relaxation": {"source": "a calculated one from the Alexandria database", "space_group": "Ibam", "cell": {"a": 8.511, "b": 10.627, "c": 11.855}, "sites": [["Ac", "4a", 0, 0, 0.25], ["Np", "8j", 0.147, 0.3201, 0], ["F", "4d", 0.5, 0, 0], ["F", "8j", 0.1308, 0.7185, 0], ["F", "16k", 0.0912, 0.1867, 0.1364], ["F", "16k", 0.2293, 0.0709, 0.3699]]}}, "notes_on_the_results": {"notes": ["Through its 8 F, Ac shares corners with 8 Np. Through its 7 F, Np shares corners with 4 Ac and 3 Np.", "The magnetic order is undecided, since the lowest states are too close to rank with confidence.", "The gap depends on the order: in r²SCAN+U and on the same k-points, another state, with a net moment of 3.0 μB per formula unit, has a gap that is 0.13 eV narrower.", "Occupations of the f shells' natural orbitals, out of 1 for each spin, with U = 1 eV on Np: Np, majority 0.99 × 3, 0.11, 0.09, 0.08, 0.02 and minority 0.08 × 2, 0.06, 0.04, 0.03 × 2, 0.02. These 5f orbitals are found without spin–orbit coupling, which would mix them, so the real states are combinations of them.", "The electrons with a U may settle in several states, and this is the lowest that a search found in this cell.", "The band gap is direct, at the zone-boundary point k = (0, 0, 1). Here k is in the reciprocal axes of the conventional cell."]}, "run_times": {"relaxation_and_ground_state": ["The learned potential PET-OMat, first guess at the structure, which DFT may not use (28 atoms): 13 s on 4 vCPUs (Intel Xeon).", "r²SCAN+U single point, 9 runs (spin-polarised): from 18 s (56 atoms, 8 k-points, light settings) to 2.9 min (28 atoms, 96 k-points) on 16 vCPUs, summing to 12 min.", "r²SCAN+U single point, 8 runs (28 atoms, 16 k-points, light settings): from 98 s to 2.4 min (spin-polarised) on 4 vCPUs (Intel Xeon), summing to 17 min.", "r²SCAN+U search for the lowest filling of the orbitals, 2 runs (28 atoms, 2×2×2 k-mesh, spin-polarised, light settings): 42 s to 8.7 min each on 4 vCPUs (Intel Xeon).", "r²SCAN+U relaxation (28 atoms, 3×3×3 k-mesh, spin-polarised, 6 steps): 85 s on 16 vCPUs (AMD EPYC).", "r²SCAN+U single point with band energies, 3 runs (28 atoms, spin-polarised): from 84 s (96 k-points, bands at 13 k-points) to 2.5 min (16 k-points, bands at 9 k-points) on 16 vCPUs, summing to 5.7 min.", "r²SCAN+U+SOC single point with band energies (28 atoms, 16 k-points, bands at 9 k-points): 9.5 min on 16 vCPUs (Intel Xeon).", "r²SCAN+U+SOC single point with band energies (28 atoms, 16 k-points, with a search for the band edges over many further k-points): 26 min on 32 vCPUs (Intel Xeon).", "Together these used 23 vCPU-hours."]}}